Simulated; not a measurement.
{"formula": "AcCr3(BO3)4", "space_group": "R32", "property": "effective masses", "method": {"name": "r²SCAN+U without spin–orbit coupling or phonons, as the bare bands' conductivity masses, averaged over each edge's carriers at 300 K", "program": "The DFT code and BoltzTraP2 26.3.1"}, "notes": ["A carrier's mass is the harmonic mean over directions.", "The distance to the next band is the least at one k-point, among the states within 0.1 eV of the edge.", "The masses are averaged over magnetic domains.", "A density-of-states mass is that of one band with both spins which would hold as many carriers.", "The moments are held in their order, which a real crystal may have lost at 300 K. Another order, even of nearly the same energy, can halve or double a heavy mass.", "These masses can depend strongly on the U, and with the same U two codes differed by a quarter in one of our tests. Real carriers in such a crystal may hop as small polarons, which are left out.", "Coordinates of k are in the reciprocal axes of the conventional cell.", "The remaining notes are on the crystal's structure and ground state.", "In our tests on oxides, the gap in r²SCAN with a U missed measured ones by 0.5 eV on average, and was about as often too wide as too narrow.", "r²SCAN+U can choose the wrong magnetic order, or give one to a crystal that really has none."], "caution": "Some of these results are doubtful; see the notes after them.", "structure": {"cell": {"a": 9.61, "c": 7.658}, "sites": [["Cr", "9d", 0.5578, 0, 0], ["Ac", "3a", 0, 0, 0], ["B", "3b", 0, 0, 0.5], ["B", "9e", 0.4382, 0, 0.5], ["O", "9e", 0.5837, 0, 0.5], ["O", "9e", 0.8553, 0, 0.5], ["O", "18f", 0.0321, 0.223, 0.1929]], "relaxed_in": "r²SCAN+U (U = 1 eV on Cr)", "starting_structure": "a calculated one from the Alexandria database"}, "values": {"electron_mass_mₑ": 5.4, "electron_masses_by_direction_mₑ": {"in the ab plane": 4.0, "along c": 16}, "electron_density_of_states_mass_mₑ": 4.8, "effective_density_of_conduction_states_at_300_K_per_cm3": 2.6e+20, "conduction_bottom_at": "Γ", "distance_to_the_next_conduction_band_of_its_spin_eV": 0.11, "distance_to_the_conduction_bottom_of_the_other_spin_eV": 0.2, "hole_mass_mₑ": 7.3, "hole_masses_by_direction_mₑ": {"in the ab plane": 7.4, "along c": 6.9}, "hole_density_of_states_mass_mₑ": 6.2, "effective_density_of_valence_states_at_300_K_per_cm3": 3.9e+20, "valence_top_at": "near k = (0.02, 0.35, 0.74)", "distance_to_the_next_valence_band_of_its_spin_eV": 0.03, "distance_to_the_valence_top_of_the_other_spin_eV": 0.2}, "ground_state": {"method": "r²SCAN+U", "program": "dft", "energy_above_hull_meV_per_atom": 23, "magnetic_order": "ferrimagnetic", "kind_of_order_is_decided_in_this_method": false}, "notes_on_the_results": {"notes": ["The remaining notes are on the crystal's structure and ground state.", "The magnetic order is undecided, since the lowest states are too close to rank with confidence.", "The gap depends on the order: in r²SCAN+U and on the same k-points, another state, with a net moment of 9.0 μB per formula unit, has a gap that is 0.32 eV narrower."], "on_the_method": {"known_error": "We have no test on magnets or on bands as narrow as its electrons' and holes', whose masses depend strongly on the functional and the U, and whose real carriers often hop as small polarons."}}, "run_times": {"this_property": ["r²SCAN+U single point with band energies, 6 runs (20 atoms, 256 k-points, spin-polarised): from 40 s (bands at 60 k-points) to 5.5 min (bands at 320 k-points) on 16 vCPUs, summing to 14 min.", "BoltzTraP2, band interpolation and Boltzmann transport (20 atoms, 15 bands, 397 irreducible k-points): 10 s on 4 vCPUs (Intel Xeon).", "Together these used 3.8 vCPU-hours."]}}